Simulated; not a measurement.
{"formula": "NiSb2O6", "space_group": "P4_2/mnm", "property": "relaxed structure and formation energy", "method": {"name": "r²SCAN+U (U = 2.4 eV on Ni)", "program": "dft", "known_error": "On oxides and halides with a U in our tests, it missed measured formation enthalpies by 0.03 eV per atom and volumes by 1% on average. Its competing phases and elements may have used any of our builds. Put on one zero, their energies agreed within 0.13 meV per atom in nine of ten, but about one magnetic run in fifty ended in another state."}, "notes": ["A learned potential took the relaxation's first steps, and DFT finished it. No distortion of lower symmetry was looked for, except any that an order of spins or orbitals brings, so the crystal may be unstable against one.", "The values with spin–orbit coupling rest on a further run, with no atom moved and the spins started along c. All the others leave it out.", "The hull is built from a list of measured and predicted phases of these elements, in the same method. Most of those were relaxed by a learned potential and then loosely by DFT, which in a few left the potential's cell as it was.", "The energies of the metals with a U, and of O₂, F₂ and Cl₂, each have a shift that is fitted to measured formation enthalpies.", "A label such as O1 counts that element's sites, in the structure's order.", "The formation energy is relative to Ni's fitted energy, rhombohedral Sb and O₂'s fitted energy.", "Its gap is called direct or indirect in the zone of the magnetic cell, which is twice as large as the crystal's primitive cell and folds its bands.", "In our tests on oxides of divalent Mn or Ni, the gap in r²SCAN with a U was mostly too narrow, by up to 1.8 eV.", "r²SCAN+U can choose the wrong magnetic order, or give one to a crystal that really has none."], "structure": {"cell": {"a": 4.661, "c": 9.256}, "sites": [["Ni", "2a", 0, 0, 0], ["Sb", "4e", 0, 0, 0.3323], ["O", "4f", 0.3097, 0.3097, 0], ["O", "8j", 0.302, 0.302, 0.3284]], "relaxed_in": "r²SCAN+U (U = 2.4 eV on Ni)", "before_relaxation": {"source": "a calculated one from the Materials Project", "space_group": "P4_2/mnm", "cell": {"a": 4.652, "c": 9.25}, "sites": [["Ni", "2a", 0, 0, 0], ["Sb", "4e", 0, 0, 0.3324], ["O", "4f", 0.3086, 0.3086, 0], ["O", "8j", 0.3027, 0.3027, 0.3292]]}}, "values": {"formation_energy_eV_per_atom": -1.62, "energy_above_hull_meV_per_atom": 0, "band_gap_eV": 1.94, "gap_is_direct": false, "least_direct_gap_eV": 1.97, "density_g_per_cm3": 6.58, "volume_Å3_per_atom": 11.17, "magnetic_order": "antiferromagnetic", "kind_of_order_is_decided_in_this_method": true, "net_moment_μB_per_formula_unit": 0.0, "formation_energy_with_spin_orbit_eV_per_atom": -1.61, "band_gap_with_spin_orbit_eV": 1.94, "dimensions_of_bonding": 3, "is_polar": false, "nearest_neighbours_Å": {"Sb–O": 1.98, "Ni–O": 2.04}, "neighbours": {"Ni": "6 O (2 at 2.04 and 4 at 2.06 Å) [NiO₆ octahedron, angles 79 to 101°]", "Sb": "6 O (2 at 1.98, 2 at 1.99 and 2 at 2.00 Å) [SbO₆ octahedron, angles 78 to 100°]", "O1": "2 Sb at 2.00 Å and 1 Ni at 2.04 Å", "O2": "2 Sb at 1.98 and 1.99 Å and 1 Ni at 2.06 Å"}, "shortest_distances_of_other_pairs_Å": {"Ni–Sb": 3.08, "Sb–Sb": 3.1}, "lowest_mixture_of_other_formulas": [{"formula": "Sb2O5", "space_group": "C2/c", "share_of_atoms": 0.778, "formation_energy_eV_per_atom": -1.521}, {"formula": "NiO", "space_group": "Fm-3m", "share_of_atoms": 0.222, "formation_energy_eV_per_atom": -1.234, "structure_is_from": "the Materials Project"}], "energy_above_that_mixture_meV_per_atom": -163}, "measured": ["The measured magnetic order is antiferromagnetic, k = (1/2, 0, 1/2) (quoted by Greedan et al., Acta Crystallographica Section A, 2017).", "The measured direction of the moments is along [110] (quoted by Munsie et al., arXiv:1704.04043, 2017).", "A real order can be non-collinear, or repeat over a longer distance than any of the few arrangements that are calculated.", "Measured on NiSb2O6 (tetragonal trirutile, P42/mnm): band gap 3.2 eV (powder, nanostructure, UV-vis absorption)."], "notes_on_the_results": {"notes": ["Through its 6 O, Ni shares edges with 2 Sb, and corners with 8 Sb. Through its 6 O, Sb shares edges with 1 Ni and 1 Sb, and corners with 4 Ni and 4 Sb (Sb–O–Sb 132°).", "Learned potentials relaxed some other structures of this formula and put them higher, and DFT didn't calculate them. The nearest are in space groups P321 and P-31m, and are estimated to lie about 65 and 120 meV per atom higher.", "The relaxed crystal is itself among the listed phases, one from the Materials Project, and the Materials Project or the COD lists a sample in its space group.", "Occupations of the d shells' natural orbitals, out of 1 for each spin, with U = 2.4 eV on Ni: Ni, majority 1.00 × 2, 0.99 × 3 and minority 1.00 × 2, 0.99, 0.13 × 2."]}, "run_times": {"relaxation_and_ground_state": ["r²SCAN+U single point, 7 runs: from 4 s (18 atoms, 75 k-points, light settings) to 24 s (18 atoms, 192 k-points, spin-polarised) on 4 vCPUs, summing to 85 s.", "r²SCAN+U single point, 4 runs (36 atoms, spin-polarised): from 10 s (32 k-points, light settings) to 31 s (96 k-points) on 16 vCPUs (AMD EPYC), summing to 74 s.", "r²SCAN+U relaxation (18 atoms, 75 k-points, spin-polarised, 6 steps): 7 s on 16 vCPUs (AMD EPYC).", "r²SCAN+U single point with band energies, 3 runs (36 atoms, spin-polarised): from 24 s (24 k-points, bands at 15 k-points) to 48 s (96 k-points, bands at 53 k-points) on 16 vCPUs (AMD EPYC), summing to 1.7 min.", "r²SCAN+U+SOC single point with band energies (36 atoms, 24 k-points, bands at 15 k-points): 4.3 min on 16 vCPUs (AMD EPYC).", "Together these used 2.1 vCPU-hours."]}}